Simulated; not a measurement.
{"what": "Modifying a surface, as before an etch: added HF, on a rearranged form of fluorinated wurtzite ZnO(10-10), with F", "coverage": "1 HF molecule in the cell, which is 0.7 per nm², or 1/8 for each (1×1) cell of the unreconstructed face", "series": "The coverage changes, through 1, 2, 4, 6 and 8 in the cell.", "method": "Plane-wave PAW DFT in our DFT code, with a smooth cutoff centred on 570 eV, a Γ-centred 2×2 mesh, a dipole correction, and Gaussian smearing of 0.02 eV, extrapolated to zero. Slabs and gases were relaxed in r²SCAN+rVV10. RPBE, rev-vdW-DF2 and HSE06 are single points on the r²SCAN+rVV10 structures and lattice, and of those only rev-vdW-DF2 has dispersion. The cell keeps the untreated lattice, so a modified layer can be strained. Energies have no zero-point, thermal or spin–orbit terms, and none is a barrier. Each slab's energy had a search for lower electronic states, spin-polarised ones included (a lighter one in HSE06). Each gas is the lowest of a few shapes, in each functional's own lowest spin, which needn't be the measured ground state.", "starting_surface": "Zn₆₄F₃₂O₄₈, over 134.1 Å². The slab was cut from the bulk crystal, with 4 bilayers, of which the lowest 2 are held. Some of the top layer's O were each exchanged for two F, at places that were sought with the learned potential PET-MAD and ranked in r²SCAN+rVV10. That layer is an oxyfluoride, with about a quarter of the F below the surface. Its back has the same ending, which is held too. All that, and any count in its name, describes the surface as it was first made. A further search with nothing added, on learned potentials and then in DFT, found a rearranged form, which is the start here. Its energy against the first, in eV a cell, is -1.62 in r²SCAN+rVV10, -2.11 in RPBE and -1.62 in rev-vdW-DF2. Back bonds broken: 16 Zn–F and 8 Zn–O. New ones: 8 Zn–F and 12 Zn–O. Atoms other than H, N, O, S and halogens that lie over 1.2 Å from the first places that they best match: 4 Zn (up to 3.6 Å; 2 lifted, by up to 1.5). Its top, from which heights count, lies 0.9 Å above the first form's. A real surface needn't have this form.", "search": "Basin hopping with short anneals, on the learned potentials PET-MAD-XS and PET-MAD-S (1.6), which have no spin, tried 4,253 structures, with the added atoms on the surface, in its bonds and beneath it. The lowest from a search that began on the surface as it was first made was a start and a candidate too. The surface's own atoms could move, but none was added or lost. A structure didn't count if a molecule had come off (but for a hydride that hydrogen bonds hold), if two like added atoms had bonded, if one lay among the held atoms, or if it stood over 6 Å above the starting top. DFT calculated 17 of them and relaxed 15, with PET-MAD-S choosing the optimiser's steps. The lowest in this cell needn't be the real surface's form, nor one that it can reach.", "known_errors": "This surface's values haven't been checked against measurements. On elemental metals, r²SCAN+rVV10 overbound 14 measured adatoms by a mean 12% of their bonds (0.41 eV), and RPBE erred by 5%. Against nine measured enthalpies of reactions among main-group gases, the bare electronic energies were off by a mean 2% (0.16 eV) in r²SCAN+rVV10, 8% in RPBE, 5% in rev-vdW-DF2 and 2% in HSE06. Against four of tungsten's fluorides, which also lack spin–orbit coupling, r²SCAN+rVV10 overbound by a mean 7% (0.9 eV). Removal energies haven't been checked against measurements, and aren't etch rates. They can jump by several eV between coverages, with how well the hole heals. Of about 1,600 whose remaining atoms another calculation also reached, a fifth were over 10% lower with the rest in its lowest known form. RPBE's removal energies can be far below the others'. In one test each on Si, TiN and HfO₂, relaxing the slabs in RPBE at its own volume raised them by 1, 5 and 19% (up to 0.65 eV), which closed under a fifth of that difference. A second search, twice as hard and from another seed, ended over 0.05 eV a cell above or below the first in 3 of 78 plain overlayers, and in 33 of 76 rebuilt layers. Those 33 differed by a median 3% of the mean reaction energy (0.04 eV), and four by over 10%. On the same structures and one k-point, VASP differed from our DFT code by a mean 0.7% in both 173 reaction energies (0.01 eV) and 100 removal energies (0.03 eV). Lower structures can still have been missed. A rebuilt layer's shift of levels depends on the structure that its search ended in, which all the methods share. In 76 such layers a second search moved it by a mean 22% (0.24 eV) in r²SCAN+rVV10, and by up to 2 eV, with a change of sign. It moved 78 plain overlayers' shifts by a mean 4%, and seven of those by 0.05 to 0.5 eV.", "lowest_structure_in_r²SCAN+rVV10": "Back bonds broken in the cell: 3 (1 of them to the starting surface's bridging OH, NHₓ or F). Added atoms that lie beneath a neighbour, other than H on N, O or a halogen: 1. Still whole: 0 of the 1 HF. New bonds among the surface's own atoms: 2 Zn–F.", "reaction_energies_eV (negative is downhill)": [{"reaction": "HF(g) → HF(surface, split or whole)", "mean_from_the_starting_surface": {"r²SCAN+rVV10": -0.89, "RPBE": -0.26, "rev-vdW-DF2": -0.62, "HSE06": -0.59}, "methods_on_its_sign": "they agree"}], "taking_off_an_atom": {"about": "The energy to take one atom of the surface into the gas, alone or with ligands from within 5 Å. PET-MAD-S ranked up to 12 unlike atoms that have enough within that reach, mostly with only their own and the nearest others, and DFT relaxed what the easiest of those left behind. That had no further search, so each value is an upper bound on its reaction's energy in this cell. A lone atom was taken from a modified site. Bonds and moves are net changes, since a like atom can drop into the hole. Only these products were tried.", "from_this_surface": [{"leaves_as": "ZnF₂(g)", "its_unpaired_electrons_in_r²SCAN+rVV10": 0, "energy_eV": {"r²SCAN+rVV10": 3.45, "RPBE": 2.4, "rev-vdW-DF2": 2.95, "HSE06": 3.19}, "methods_on_the_sign": "they agree", "bonds_cut": {"Zn–O": 1, "Zn–F": 3}, "net_bonds_gained_by_the_rest": {"Zn–F": 1, "Zn–O": 1}, "its_ligands": "It had 2 of its 2 ligands already.", "atoms_tried": 4, "largest_move_of_the_rest_Å": 1.56}]}, "the_modified_layer": {"about": "All in r²SCAN+rVV10, as means over each group. For the surface's own atoms, two numbers are the values before and after the modification. Bonds are judged by distance. A back bond joins two of the starting surface's atoms, other than H and terminal groups, and counts as broken once it's 25% longer or another atom has gone into it. ICOHP (more negative for a stronger covalent bond, and not a bond energy) and the bond order ICOBI come from our DFT code's own, still provisional projection, and compare only between bonds of the same elements. Bader's charges are left out where their basins are in doubt. Löwdin's depend on the projection, and show only trends. The starting surface already has atoms like the added ones, so which count as added, here and in the structure, goes only by matching their places, and differs from the net change. That also counts any contact that has only slipped across our limit for a bond, with hardly a move.", "added_atoms": [{"atoms": "1 F, bonded to 3 Zn, with at least one of those over 0.6 Å above it", "height_over_those_Å": 0.04, "Bader_charge_e": -0.77, "Löwdin_charge_e": -0.73, "F–Zn": {"length_Å": 2.066, "range_Å": [1.98, 2.15], "ICOHP_eV": -1.12, "ICOBI": 0.13}}, {"atoms": "1 H, bonded to 1 O", "height_over_those_Å": 0.3, "Bader_charge_e": 0.62, "Löwdin_charge_e": 0.42, "H–O": {"length_Å": 0.97, "ICOHP_eV": -9.44, "ICOBI": 0.77}}], "net_change_in_the_count_of_F_atoms, by_their_bonds_to_atoms_other_than_H": {"F with 2": -1, "F with 3": 2}, "lowest_and_highest_added_atom_over_the_starting_top_Å": [-1.37, -0.48], "mean_distance_to_the_nearest_like_added_atom_Å": {"H": 10.39, "F": 10.39}, "the_surface's_atoms": [{"atoms": "1 lifted O, bonded to 1 H of the added atoms", "rise_Å": 1.91, "Bader_charge_e": [-1.28, -1.23], "change_of_Löwdin_charge_e": 0.27, "back_bonds_an_atom": {"before": 4.0, "kept": 2.0, "broken": 2.0}, "kept_back_bonds": {"to": "Zn", "length_Å": [1.995, 1.908], "ICOHP_eV": [-1.83, -2.28], "ICOBI": [0.243, 0.293]}}, {"atoms": "3 Zn, bonded to 1 F of the added atoms", "rise_Å": 0.25, "Bader_charge_e": [1.41, 1.44], "change_of_Löwdin_charge_e": 0.01, "back_bonds_an_atom": {"before": 4.0, "kept": 3.3, "broken": 0.7, "new": {"F": 0.3}}, "kept_back_bonds": {"to": "F, O", "length_Å": [1.93, 1.96], "ICOHP_eV": [-1.82, -1.72], "ICOBI": [0.216, 0.207]}}], "broken_back_bonds_in_the_cell": 3}, "levels_eV": {"about": "The edges are the highest filled and lowest empty levels on the mesh, from the vacuum over the top face. The whole slab's are often states of its untreated back, so the upper half's take only levels with a third or more of their weight above about the starting slab's middle, and can jump by 1 eV or more as a level crosses that share. They are a thin slab's, which may be surface states, and aren't the bulk's ionisation energy or electron affinity.", "edges": {"r²SCAN+rVV10": {"before": {"whole_slab": [-7.62, -5.79], "upper_half": [-7.69, -5.79]}, "after": {"whole_slab": [-7.59, -5.76], "upper_half": [-7.68, -5.76]}}, "HSE06": {"before": {"whole_slab": [-8.55, -5.43], "upper_half": [-8.67, -5.43]}, "after": {"whole_slab": [-8.52, -5.4], "upper_half": [-8.66, -5.4]}}}, "rise_of_the_vacuum_level_over_the_held_atoms'_potential": {"r²SCAN+rVV10": -0.03, "RPBE": -0.03, "rev-vdW-DF2": -0.03, "HSE06": -0.03}}, "other_structures": {"others_that_r²SCAN+rVV10_relaxed_to_within_0.01_to_0.2_eV_a_cell": 4, "some_with_other_sites_or_bonds (which needn't be the next lowest)": [{"r²SCAN+rVV10_energy_above_this_one_eV_a_cell": 0.25, "added_atoms": "1 F bonded to 2 Zn; 1 H bonded to 1 F. Broken bonds of the surface's own: 1."}, {"r²SCAN+rVV10_energy_above_this_one_eV_a_cell": 0.27, "added_atoms": "1 F bonded to 1 H and 1 Zn; 1 H bonded to 1 F. Broken bonds of the surface's own: 0."}]}, "structure": {"about": "Relaxed in r²SCAN+rVV10, in Cartesian Å, and without its 104 deepest atoms.", "cell": [[12.903, 0.0, 0.0], [0.0, 10.392, 0.0], [0.0, 0.0, 32.0]], "added": ["H 5.91 2.27 15.27", "F 6.16 5.65 14.38"], "others": ["F 6.70 4.50 16.61", "F 3.33 5.17 15.73", "F 0.03 5.11 15.69", "F 9.61 5.18 15.65", "Zn 5.09 4.49 15.58", "Zn 7.88 4.56 15.06", "Zn 1.70 4.50 15.04", "Zn 11.24 4.50 15.04", "O 5.07 2.66 14.97", "F 11.31 2.56 14.94", "F 1.78 2.57 14.93", "F 7.88 2.53 14.91", "Zn 4.83 2.30 13.14", "F 4.83 10.01 13.10", "O 1.61 4.52 13.06", "O 11.29 4.51 13.06", "O 8.13 4.47 13.06", "F 11.28 9.83 13.04", "F 1.63 9.85 13.04", "F 8.08 9.82 13.03", "Zn 11.28 2.50 13.02", "Zn 1.62 2.50 13.01", "Zn 8.07 2.50 13.00", "F 4.71 4.35 12.66", "Zn 6.51 5.28 12.37", "Zn 12.88 5.17 12.24", "Zn 9.69 5.16 12.19", "Zn 12.90 10.30 12.17", "Zn 6.47 10.27 12.14", "O 0.01 1.88 12.14", "O 6.45 1.85 12.13", "O 3.23 1.88 12.12", "Zn 9.68 10.28 12.11", "O 9.69 1.86 12.11", "Zn 3.22 10.29 12.10", "Zn 3.06 5.22 12.06", "F 0.09 7.09 12.00", "F 6.41 7.17 11.98", "F 9.71 7.08 11.96", "F 3.31 7.11 11.95"]}, "run_times": ["r²SCAN+rVV10 relaxation of the starting surface in our DFT code, with other functionals' single points, 2 runs (144 atoms): 1,115 to 1,361 s each on 16 vCPUs (AMD EPYC, Intel Xeon).", "r²SCAN+rVV10 relaxations of a gas in our DFT code, with other functionals' single points, 2 runs (2 to 3 atoms): 1,132 to 1,851 s each on 8 vCPUs (AMD EPYC, Intel Xeon).", "relaxations with the treatment undone, on the learned potential PET-MAD-S (1.6): 34 s on 16 vCPUs (Intel Xeon Platinum 8488C).", "HSE06 single points in our DFT code, from r²SCAN+rVV10's states, 2 runs (144 to 146 atoms): 53 to 94 s each on one H100.", "basin hopping on the learned potentials PET-MAD-XS and PET-MAD-S (1.6), 2 runs (146 atoms): 1,388 to 1,999 s each on 16 vCPUs (AMD EPYC, Intel Xeon).", "r²SCAN+rVV10 relaxations of a coverage's candidates in our DFT code, with other functionals' single points (146 atoms): 3,019 s on 16 vCPUs (AMD EPYC).", "r²SCAN+rVV10 relaxations of the surfaces that products leave behind, in our DFT code, with other functionals' single points (143 atoms): 780 s on 16 vCPUs (AMD EPYC)."]}